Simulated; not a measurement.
{"formula": "Ni3P", "space_group": "Cmcm", "property": "phonon spectrum", "method": {"name": "harmonic phonons by finite displacements in r²SCAN", "program": "The DFT code for the forces and phonopy 4.13 for the interpolation, with our own scripts for the force constants and sums", "known_error": "In our tests on crystals that r²SCAN makes metals without moments, the entropy at 298 K was typically 2% from the measured one and at worst 13% too low (13 crystals), the highest optical frequency at Γ, without any longitudinal shift, typically 4% and at worst 14% (14), and the zone's boundary wasn't tested."}, "notes": ["The force constants are from frozen waves at 14 distinct wavevectors, on a superlattice that is at least 13 Å across.", "The electrons are smeared by 0.15 eV, which weakens any anomaly that comes from the Fermi surface.", "The sums over the modes are given whether or not the crystal survives to each temperature, and leave out anharmonicity, thermal expansion and the electrons' part.", "The k-points can move a metal's low modes far: in our tests a denser mesh raised one by half in one metal, and made a large imaginary one real in another.", "An instability that the Fermi surface causes between the calculated wavevectors could be missed, as could a weak one to a uniform strain.", "The Debye temperature is that of a Debye spectrum with the same mean frequency, and can lie far from the usual one, which rests on the sound waves.", "The dispersion's lines are in the reciprocal axes of the conventional cell, and run from Γ up to the wave that doubles the primitive cell. A point with * is interpolated, which is least sure for the lowest branches, and can make a real mode imaginary.", "Wavevectors q are in the reciprocal axes of the conventional cell. After ≡ comes the shortest equivalent one."], "caution": "The crystal's structure or ground state is in some doubt; see the notes after the results.", "structure": {"cell": {"a": 3.353, "b": 7.785, "c": 6.58}, "sites": [["Ni", "4c", 0, 0.0567, 0.25], ["Ni", "8f", 0, 0.3563, 0.0588], ["P", "4c", 0, 0.7593, 0.25]], "relaxed_in": "r²SCAN", "starting_structure": "a calculated one from the Alexandria database"}, "values": {"has_imaginary_modes": false, "highest_frequency_cm-1": 448, "optical_frequencies_at_gamma_cm-1": [136, 140, 148, 149, 159, 173, 203, 206, 223, 231, 232, 244, 259, 276, 299, 327, 344, 393, 398, 399, 434], "frequencies_at_zone_boundary_cm-1": {"q = (0, 0, 1/2)": [74, 74, 87, 87, 129, 129, 183, 183, 195, 195, 202, 202, 236, 236, 238, 238, 292, 292, 331, 331, 395, 395, 423, 423], "q = (1, 0, 0) ≡ (0, 1, 0)": [91, 111, 129, 134, 150, 154, 161, 174, 182, 182, 209, 212, 226, 239, 241, 245, 248, 291, 352, 357, 391, 399, 403, 438], "q = (1/2, 1/2, 0)": [111, 120, 121, 141, 147, 151, 164, 175, 176, 181, 188, 204, 205, 205, 245, 270, 277, 285, 322, 322, 400, 402, 444, 445], "q = (1/2, 1/2, 1/2)": [113, 113, 134, 134, 142, 142, 161, 161, 180, 180, 207, 207, 219, 219, 249, 249, 277, 277, 319, 319, 405, 405, 448, 448], "q = (1, 0, 1/2) ≡ (0, 1, 1/2)": [121, 121, 133, 133, 136, 136, 163, 163, 188, 188, 223, 223, 229, 229, 247, 247, 260, 260, 348, 348, 398, 398, 423, 423]}, "dispersion_cm-1": {"(ζ, 0, 0)": {"ζ = 0": [0, 0, 0, 136, 140, 148, 149, 159, 173, 203, 206, 223, 231, 232, 244, 259, 276, 299, 327, 344, 393, 398, 399, 434], "ζ = 1/4*": [80, 86, 121, 131, 144, 154, 157, 163, 171, 183, 203, 209, 214, 232, 238, 270, 272, 297, 323, 331, 397, 421, 423, 425], "ζ = 1/2": [112, 122, 127, 134, 154, 157, 173, 174, 176, 182, 184, 192, 201, 205, 254, 270, 281, 281, 320, 323, 399, 403, 444, 445], "ζ = 3/4*": [116, 118, 129, 137, 138, 154, 157, 163, 180, 190, 201, 205, 217, 225, 252, 255, 268, 282, 336, 340, 397, 420, 421, 422], "ζ = 1": [91, 111, 129, 134, 150, 154, 161, 174, 182, 182, 209, 212, 226, 239, 241, 245, 248, 291, 352, 357, 391, 399, 403, 438]}, "(0, ζ, 0)": {"ζ = 0": [0, 0, 0, 136, 140, 148, 149, 159, 173, 203, 206, 223, 231, 232, 244, 259, 276, 299, 327, 344, 393, 398, 399, 434], "ζ = 1/4*": [30, 35, 66, 129, 147, 152, 153, 159, 168, 198, 209, 218, 228, 233, 243, 262, 274, 296, 330, 345, 392, 398, 399, 435], "ζ = 1/2": [57, 69, 124, 124, 150, 158, 159, 159, 164, 184, 207, 218, 222, 237, 243, 264, 267, 289, 338, 348, 392, 399, 400, 436], "ζ = 3/4*": [80, 97, 124, 142, 153, 160, 163, 167, 171, 181, 196, 214, 229, 240, 242, 254, 256, 289, 351, 351, 391, 399, 402, 437], "ζ = 1": [91, 111, 129, 134, 150, 154, 161, 174, 182, 182, 209, 212, 226, 239, 241, 245, 248, 291, 352, 357, 391, 399, 403, 438]}, "(0, 0, ζ)": {"ζ = 0": [0, 0, 0, 136, 140, 148, 149, 159, 173, 203, 206, 223, 231, 232, 244, 259, 276, 299, 327, 344, 393, 398, 399, 434], "ζ = 1/8*": [19, 23, 41, 127, 137, 138, 160, 168, 173, 203, 205, 222, 231, 232, 243, 256, 279, 299, 327, 343, 393, 398, 402, 434], "ζ = 1/4*": [37, 46, 77, 110, 123, 138, 172, 178, 179, 201, 202, 217, 232, 233, 241, 249, 283, 297, 327, 339, 394, 397, 408, 432], "ζ = 3/8*": [56, 67, 90, 105, 111, 137, 176, 188, 190, 193, 199, 211, 234, 235, 239, 242, 288, 295, 328, 335, 394, 396, 416, 429], "ζ = 1/2": [74, 74, 87, 87, 129, 129, 183, 183, 195, 195, 202, 202, 236, 236, 238, 238, 292, 292, 331, 331, 395, 395, 423, 423]}}, "density_of_states": {"bin_width_cm-1": 25, "percent_of_modes": [0, 0, 1, 3, 8, 9, 12, 11, 10, 8, 6, 6, 3, 5, 0, 3, 8, 6]}, "mean_frequency_cm-1": 237, "mean_frequency_by_element_cm-1": {"Ni": 200, "P": 345}, "debye_temperature_of_the_mean_frequency_K": 454, "widest_gap_cm-1": 34, "branch_groups": [{"branches": 18, "range_cm-1": [0, 299], "kinetic_energy_percent": {"Ni": 93}}, {"branches": 2, "range_cm-1": [318, 357], "kinetic_energy_percent": {"P": 70, "Ni": 30}}, {"branches": 4, "range_cm-1": [391, 448], "kinetic_energy_percent": {"P": 82, "Ni": 18}}], "zero_point_energy_meV_per_atom": 44.0, "vibrational_free_energy_meV_per_atom": {"50 K": 44, "100 K": 42, "200 K": 30, "298 K": 8, "600 K": -101, "1000 K": -302}, "vibrational_entropy_J_per_K_mol_atoms": {"50 K": 1.3, "100 K": 6.4, "200 K": 17.3, "298 K": 25.6, "600 K": 41.9, "1000 K": 54.4}, "isochoric_heat_capacity_J_per_K_mol_atoms": {"50 K": 3.7, "100 K": 11.5, "200 K": 19.4, "298 K": 22.1, "600 K": 24.2, "1000 K": 24.7}, "isochoric_specific_heat_at_298_K_J_per_g_K": 0.427, "mean_on_site_force_constant_N_per_m": {"Ni": 158, "P": 236}, "rms_displacement_along_one_axis_at_298_K_Å": {"Ni": 0.072, "P": 0.067}, "rms_displacement_along_one_axis_at_0_K_Å": {"Ni": 0.041, "P": 0.043}, "rms_displacement_by_axis_at_298_K_Å": {"Ni": {"a": 0.074, "b": 0.069, "c": 0.074}, "P": {"a": 0.061, "b": 0.076, "c": 0.062}}}, "measured": ["Measured on Ni3P (I-4): heat capacity 21.95 J/(K·mol of atoms) (298 K).", "Measured on Ni3P (I-4): heat capacity 87.79 J/(mol K) (298 K).", "Measured on Ni3P (I-4): standard entropy 106.3 J/(mol K) (298 K)."], "ground_state": {"method": "r²SCAN", "program": "dft", "energy_above_hull_meV_per_atom": 7, "magnetic_order": "none"}, "notes_on_the_results": {"notes": ["The zone's boundary is listed only where a wave doubles the cell. The softest mode there has 84% of its kinetic energy on Ni and 16% on P, and moves the atoms mostly along b.", "The remaining notes are on the crystal's structure and ground state.", "The crystal lies 7 meV per atom above another structure of this formula, a measured one (COD 9011823) in space group I-4."]}, "run_times": {"this_property": ["r²SCAN single point (8 atoms, 1,024 k-points): 17 s on 4 vCPUs (AMD EPYC).", "r²SCAN single point, 74 runs: from 21 s (8 atoms, 1,024 k-points) to 3.5 min (32 atoms, 256 k-points) on 16 vCPUs (AMD EPYC), summing to 1.9 h.", "phonopy, phonon spectrum and thermal properties from given force constants (8 atoms): 2 s on 4 vCPUs (AMD EPYC).", "phonopy, phonon density of states from given force constants (8 atoms): 2 s on 4 vCPUs (AMD EPYC).", "phonopy, phonon dispersion from given force constants (8 atoms): 2 s on 4 vCPUs (AMD EPYC).", "Together these used 30 vCPU-hours."]}}